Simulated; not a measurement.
{"formula": "Cu2VO5", "space_group": "Pnnm", "property": "band gap", "method": {"name": "HSE06, without phonons or spin–orbit coupling", "program": "dft", "known_error": "In our tests on nine magnetic oxides of copper, HSE06's gap was always wider than the measured one, by 1.4 eV on average."}, "notes": ["HSE06's band edges were sought on its k-mesh, at points where the ground state's bands lie at or near their edges, and where its own levels pointed to a narrower gap. So a place that symmetry doesn't fix is usually taken from those bands, and is only rough.", "HSE06 can hold up moments and open a false gap in a compound of more than divalent copper that is really a metal.", "Coordinates of k are in the reciprocal axes of the conventional cell.", "The remaining notes are on the crystal's structure and ground state.", "r²SCAN can choose the wrong magnetic order, or give one to a crystal that really has none."], "structure": {"cell": {"a": 8.072, "b": 9.13, "c": 5.629}, "sites": [["Cu", "4e", 0, 0, 0.248], ["Cu", "4g", 0.3557, 0.1005, 0], ["V", "4g", 0.2685, 0.7449, 0], ["O", "4g", 0.1259, 0.07, 0], ["O", "4g", 0.3705, 0.5712, 0], ["O", "4g", 0.4069, 0.8947, 0], ["O", "8h", 0.1501, 0.7548, 0.2415]], "relaxed_in": "r²SCAN", "starting_structure": "a calculated one from the Alexandria database"}, "values": {"band_gap_eV": 1.57, "gap_type": "indirect", "valence_top_at": "near k = (0.5, 0.01, 0.35)", "conduction_bottom_at": "zone-boundary point k = (0, 0.5, 0.5)", "least_direct_gap_eV": 1.63, "least_direct_gap_at": "near k = (0.5, 0.01, 0.35)", "sizes_of_the_largest_moments_within_atomic_spheres_μB": {"Cu": 0.71}}, "ground_state": {"method": "r²SCAN", "program": "dft", "energy_above_hull_meV_per_atom": 53, "band_gap_eV": 0.36, "magnetic_order": "antiferromagnetic"}, "run_times": {"this_property": ["HSE06 single point with band energies (32 atoms, 24 k-points, bands at 8 k-points, spin-polarised): 3.3 min on 32 vCPUs (AMD EPYC)."]}}